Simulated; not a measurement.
{"series": "on bare Al(111): MCl₄ dissociates at its bond to Cl", "what_changes": "the central atom M", "about": "These values are gathered from the members' own records, and the series may have further members that aren't given here. A pair of members is compared in the methods that have both. The methods disagree on it if two put it in opposite orders, each by more than any stated margin, and it's otherwise too close to tell if one is within that margin. Signs are counted likewise. A percentage is null where the mean size is within the margin. Agreement between methods doesn't show that they're right.", "quantities": [{"quantity": "the barrier from the lowest earlier minimum on the surface to the saddle, in eV", "methods_and_checks": ["Plane-wave PAW DFT on slabs in the DFT code, with no zero-point terms. A learned potential proposed the structures, r²SCAN+rVV10 converged them, and any other method is a single point on those. This sort of step missed our check against measurements. Against 10 barriers from the gas to the dissociation of H₂, CH₄ and NH₃ on elemental metals, derived from experiments, r²SCAN+rVV10 was off by 0.34 eV on average (55% of their mean size), and too low in 9. Of 24 differences over 0.3 eV between those cases, r²SCAN+rVV10 had the right sign in 24, and was off by 0.26 eV (35%) on average. Most of the references are for a rigid face, where ours relaxes. That of H₂ on Ru is on the way in from the gas, where ours is a later saddle. No precursor was checked. RPBE has no dispersion term, so can put a state that dispersion binds, as it does a large adsorbed molecule, far too high. The methods' agreement is therefore also counted without it."], "members": [{"member": "Hf", "r²SCAN+rVV10": 0.38, "rev-vdW-DF2": 0.32, "RPBE": 0.21}, {"member": "Si", "r²SCAN+rVV10": 0.92, "rev-vdW-DF2": 0.69, "RPBE": 1.06}, {"member": "Ti", "note": "Its own record lists a doubt.", "r²SCAN+rVV10": 0.24, "rev-vdW-DF2": 0.18, "RPBE": 0.15}], "agreement": {"margin": 0.03, "all methods but RPBE": {"on_each_member's_sign": {"agree": 3, "disagree": 0}, "on_each_pair's_order": {"agree": 3, "disagree": 0}}, "all methods": {"on_each_member's_sign": {"agree": 3, "disagree": 0}, "on_each_pair's_order": {"agree": 3, "disagree": 0}}, "rev-vdW-DF2 against r²SCAN+rVV10": {"on_each_member's_sign": {"agree": 3, "disagree": 0}, "on_each_pair's_order": {"agree": 3, "disagree": 0}, "mean_difference": -0.117, "mean_absolute_difference_as_percent_of_the_mean_size": 22.7, "mean_absolute_difference_in_changes_between_members_as_percent_of_their_mean_size": 25.0}, "RPBE against r²SCAN+rVV10": {"on_each_member's_sign": {"agree": 3, "disagree": 0}, "on_each_pair's_order": {"agree": 3, "disagree": 0}, "mean_difference": -0.04, "mean_absolute_difference_as_percent_of_the_mean_size": 26.0, "mean_absolute_difference_in_changes_between_members_as_percent_of_their_mean_size": 45.6}}}, {"quantity": "the largest rise on the whole way from the reactants to the products, any desorption included, in eV", "methods_and_checks": ["Plane-wave PAW DFT on slabs in the DFT code, with no zero-point terms. A learned potential proposed the structures, r²SCAN+rVV10 converged them, and any other method is a single point on those. This sort of step missed our check against measurements. Against 10 barriers from the gas to the dissociation of H₂, CH₄ and NH₃ on elemental metals, derived from experiments, r²SCAN+rVV10 was off by 0.34 eV on average (55% of their mean size), and too low in 9. Of 24 differences over 0.3 eV between those cases, r²SCAN+rVV10 had the right sign in 24, and was off by 0.26 eV (35%) on average. Most of the references are for a rigid face, where ours relaxes. That of H₂ on Ru is on the way in from the gas, where ours is a later saddle. No precursor was checked. RPBE has no dispersion term, so can put a state that dispersion binds, as it does a large adsorbed molecule, far too high. The methods' agreement is therefore also counted without it."], "members": [{"member": "Hf", "r²SCAN+rVV10": 0.38, "rev-vdW-DF2": 0.32, "RPBE": 0.52}, {"member": "Si", "r²SCAN+rVV10": 0.92, "rev-vdW-DF2": 0.69, "RPBE": 1.23}, {"member": "Ti", "note": "Its own record lists a doubt.", "r²SCAN+rVV10": 0.24, "rev-vdW-DF2": 0.18, "RPBE": 0.24}], "agreement": {"margin": 0.03, "all methods but RPBE": {"on_each_member's_sign": {"agree": 3, "disagree": 0}, "on_each_pair's_order": {"agree": 3, "disagree": 0}}, "all methods": {"on_each_member's_sign": {"agree": 3, "disagree": 0}, "on_each_pair's_order": {"agree": 3, "disagree": 0}}, "rev-vdW-DF2 against r²SCAN+rVV10": {"on_each_member's_sign": {"agree": 3, "disagree": 0}, "on_each_pair's_order": {"agree": 3, "disagree": 0}, "mean_difference": -0.117, "mean_absolute_difference_as_percent_of_the_mean_size": 22.7, "mean_absolute_difference_in_changes_between_members_as_percent_of_their_mean_size": 25.0}, "RPBE against r²SCAN+rVV10": {"on_each_member's_sign": {"agree": 3, "disagree": 0}, "on_each_pair's_order": {"agree": 3, "disagree": 0}, "mean_difference": 0.15, "mean_absolute_difference_as_percent_of_the_mean_size": 29.2, "mean_absolute_difference_in_changes_between_members_as_percent_of_their_mean_size": 45.6}}}, {"quantity": "the saddle's energy from the gas, in eV", "methods_and_checks": ["Plane-wave PAW DFT on slabs in the DFT code, with no zero-point terms. A learned potential proposed the structures, r²SCAN+rVV10 converged them, and any other method is a single point on those. This sort of step missed our check against measurements. Against 10 barriers from the gas to the dissociation of H₂, CH₄ and NH₃ on elemental metals, derived from experiments, r²SCAN+rVV10 was off by 0.34 eV on average (55% of their mean size), and too low in 9. Of 24 differences over 0.3 eV between those cases, r²SCAN+rVV10 had the right sign in 24, and was off by 0.26 eV (35%) on average. Most of the references are for a rigid face, where ours relaxes. That of H₂ on Ru is on the way in from the gas, where ours is a later saddle. No precursor was checked. RPBE has no dispersion term, so can put a state that dispersion binds, as it does a large adsorbed molecule, far too high. The methods' agreement is therefore also counted without it."], "members": [{"member": "Hf", "r²SCAN+rVV10": -0.5, "rev-vdW-DF2": -0.55, "RPBE": 0.52}, {"member": "Si", "r²SCAN+rVV10": 0.56, "rev-vdW-DF2": 0.32, "RPBE": 1.23}, {"member": "Ti", "note": "Its own record lists a doubt.", "r²SCAN+rVV10": -0.91, "rev-vdW-DF2": -1.0, "RPBE": 0.24}], "agreement": {"margin": 0.03, "all methods but RPBE": {"on_each_member's_sign": {"agree": 3, "disagree": 0}, "on_each_pair's_order": {"agree": 3, "disagree": 0}}, "all methods": {"on_each_member's_sign": {"agree": 1, "disagree": 2}, "on_each_pair's_order": {"agree": 3, "disagree": 0}}, "rev-vdW-DF2 against r²SCAN+rVV10": {"on_each_member's_sign": {"agree": 3, "disagree": 0}, "on_each_pair's_order": {"agree": 3, "disagree": 0}, "mean_difference": -0.127, "mean_absolute_difference_as_percent_of_the_mean_size": 19.3, "mean_absolute_difference_in_changes_between_members_as_percent_of_their_mean_size": 12.9}, "RPBE against r²SCAN+rVV10": {"on_each_member's_sign": {"agree": 1, "disagree": 2}, "on_each_pair's_order": {"agree": 3, "disagree": 0}, "mean_difference": 0.947, "mean_absolute_difference_as_percent_of_the_mean_size": 144.2, "mean_absolute_difference_in_changes_between_members_as_percent_of_their_mean_size": 32.7}}}, {"quantity": "the adsorption energy, in eV", "methods_and_checks": ["Plane-wave PAW DFT on slabs in the DFT code, with no zero-point terms. A learned potential proposed the structures, r²SCAN+rVV10 converged them, and any other method is a single point on those. This sort of step missed our check against measurements. Against 10 barriers from the gas to the dissociation of H₂, CH₄ and NH₃ on elemental metals, derived from experiments, r²SCAN+rVV10 was off by 0.34 eV on average (55% of their mean size), and too low in 9. Of 24 differences over 0.3 eV between those cases, r²SCAN+rVV10 had the right sign in 24, and was off by 0.26 eV (35%) on average. Most of the references are for a rigid face, where ours relaxes. That of H₂ on Ru is on the way in from the gas, where ours is a later saddle. No precursor was checked. RPBE has no dispersion term, so can put a state that dispersion binds, as it does a large adsorbed molecule, far too high. The methods' agreement is therefore also counted without it."], "members": [{"member": "Hf", "r²SCAN+rVV10": -0.88, "rev-vdW-DF2": -0.87, "RPBE": 0.31}, {"member": "Si", "r²SCAN+rVV10": -0.36, "rev-vdW-DF2": -0.37, "RPBE": 0.17}, {"member": "Ti", "note": "Its own record lists a doubt.", "r²SCAN+rVV10": -1.15, "rev-vdW-DF2": -1.17, "RPBE": 0.09}], "agreement": {"margin": 0.03, "all methods but RPBE": {"on_each_member's_sign": {"agree": 3, "disagree": 0}, "on_each_pair's_order": {"agree": 3, "disagree": 0}}, "all methods": {"on_each_member's_sign": {"agree": 0, "disagree": 3}, "on_each_pair's_order": {"agree": 2, "disagree": 1}}, "rev-vdW-DF2 against r²SCAN+rVV10": {"on_each_member's_sign": {"agree": 3, "disagree": 0}, "on_each_pair's_order": {"agree": 3, "disagree": 0}, "mean_difference": -0.00667, "mean_absolute_difference_as_percent_of_the_mean_size": 1.7, "mean_absolute_difference_in_changes_between_members_as_percent_of_their_mean_size": 3.8}, "RPBE against r²SCAN+rVV10": {"on_each_member's_sign": {"agree": 0, "disagree": 3}, "on_each_pair's_order": {"agree": 2, "disagree": 1}, "mean_difference": 0.987, "mean_absolute_difference_as_percent_of_the_mean_size": 123.8, "mean_absolute_difference_in_changes_between_members_as_percent_of_their_mean_size": 89.9}}}, {"quantity": "the reaction energy, in eV", "methods_and_checks": ["Plane-wave PAW DFT on slabs in the DFT code, with no zero-point terms. A learned potential proposed the structures, r²SCAN+rVV10 converged them, and any other method is a single point on those. This sort of step missed our check against measurements. Against 10 barriers from the gas to the dissociation of H₂, CH₄ and NH₃ on elemental metals, derived from experiments, r²SCAN+rVV10 was off by 0.34 eV on average (55% of their mean size), and too low in 9. Of 24 differences over 0.3 eV between those cases, r²SCAN+rVV10 had the right sign in 24, and was off by 0.26 eV (35%) on average. Most of the references are for a rigid face, where ours relaxes. That of H₂ on Ru is on the way in from the gas, where ours is a later saddle. No precursor was checked. RPBE has no dispersion term, so can put a state that dispersion binds, as it does a large adsorbed molecule, far too high. The methods' agreement is therefore also counted without it."], "members": [{"member": "Hf", "r²SCAN+rVV10": -0.56, "rev-vdW-DF2": -0.62, "RPBE": 0.43}, {"member": "Si", "r²SCAN+rVV10": -1.06, "rev-vdW-DF2": -1.23, "RPBE": -0.31}, {"member": "Ti", "note": "Its own record lists a doubt.", "r²SCAN+rVV10": -0.96, "rev-vdW-DF2": -1.04, "RPBE": 0.11}], "agreement": {"margin": 0.03, "all methods but RPBE": {"on_each_member's_sign": {"agree": 3, "disagree": 0}, "on_each_pair's_order": {"agree": 3, "disagree": 0}}, "all methods": {"on_each_member's_sign": {"agree": 1, "disagree": 2}, "on_each_pair's_order": {"agree": 3, "disagree": 0}}, "rev-vdW-DF2 against r²SCAN+rVV10": {"on_each_member's_sign": {"agree": 3, "disagree": 0}, "on_each_pair's_order": {"agree": 3, "disagree": 0}, "mean_difference": -0.103, "mean_absolute_difference_as_percent_of_the_mean_size": 12.0, "mean_absolute_difference_in_changes_between_members_as_percent_of_their_mean_size": 22.0}, "RPBE against r²SCAN+rVV10": {"on_each_member's_sign": {"agree": 1, "disagree": 2}, "on_each_pair's_order": {"agree": 3, "disagree": 0}, "mean_difference": 0.937, "mean_absolute_difference_as_percent_of_the_mean_size": 108.9, "mean_absolute_difference_in_changes_between_members_as_percent_of_their_mean_size": 64.0}}}]}